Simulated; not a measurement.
{"formula": "SiC", "space_group": "R3m", "property": "point defect", "of": {"defect": "interstitial Si"}, "method": {"name": "r²SCAN supercell at one k-point, searched from several starting structures in PBEsol, corrected for its size, and set against HSE06's band edges", "program": "VASP 6.6.1, with our DFT code for the band edges and the permittivity, and pydefect 0.10.1 for the correction", "known_error": "This sort of defect wasn't checked systematically, but donors' levels deeper than 0.1 eV were 0.4 eV from measured ones on average, and anion vacancies' 0.6 eV; formation energies were 0.5 eV off for Schottky and Frenkel pairs, nearly all in halides, and a like calculation of neutral oxygen vacancies was 0.8 eV off."}, "notes": ["Charges from +4 to 0 were calculated, in a supercell of 162 atoms whose images lie 9.2 Å apart. There, at one mean-value k-point, away from Γ, VASP relaxed 24 defect structures with PBEsol, and then, with r²SCAN, the best at each charge that the defect held. A relaxation stops, often at its first step in the second functional, once it is predicted to gain under 4 meV more in the first or 8 meV in the second, and that gain is counted. One that runs out of steps may have up to 50 meV left. The size correction (after Kumagai and Oba) uses a static permittivity of 9.8 to 10.3 by axis.", "Each charge's spin was chosen at a k-point that splits degenerate levels, and in PBEsol unless another came close there, so a higher one may be the true one. Only its likeliest places were calculated, so a lower one may have been missed. Only the nearest neighbours are listed, so longer bonds may be left out.", "The remaining notes are on the crystal's structure and ground state.", "The gap in r²SCAN is typically 20 to 30% too narrow, by our tests."], "caution": "Some of these results are doubtful; see the notes after them.", "structure": {"cell": {"a": 3.078, "c": 68.004}, "sites": [["Si", "3a", 0, 0, 0], ["Si", "3a", 0, 0, 0.0741], ["Si", "3a", 0, 0, 0.1482], ["Si", "3a", 0, 0, 0.2223], ["Si", "3a", 0, 0, 0.2963], ["Si", "3a", 0, 0, 0.4445], ["Si", "3a", 0, 0, 0.5926], ["Si", "3a", 0, 0, 0.7037], ["Si", "3a", 0, 0, 0.8519], ["C", "3a", 0, 0, 0.0278], ["C", "3a", 0, 0, 0.1019], ["C", "3a", 0, 0, 0.1759], ["C", "3a", 0, 0, 0.25], ["C", "3a", 0, 0, 0.3241], ["C", "3a", 0, 0, 0.4723], ["C", "3a", 0, 0, 0.6205], ["C", "3a", 0, 0, 0.7316], ["C", "3a", 0, 0, 0.8797]], "relaxed_in": "r²SCAN", "starting_structure": "a measured one from the Crystallography Open Database"}, "values": {"stable_charges": null, "transition_levels": null, "formation_energy_with_fermi_level_at_valence_band_top_eV": null, "formation_energy_with_fermi_level_in_mid_gap_eV": null}, "ground_state": {"method": "r²SCAN", "program": "our DFT code", "energy_above_hull_meV_per_atom": 0, "magnetic_order": "none"}, "notes_on_the_results": {"notes": ["The band edges are HSE06's, by our DFT code, 2.9 eV apart. Aligned by the mean electrostatic potential, HSE06's valence-band top lies 0.49 eV below r²SCAN's, and its conduction-band bottom 0.03 eV above r²SCAN's, whose gap is 2.40 eV with the supercell's settings. Unless it is said below, a deep level stays put while those edges move, so its depth changes by that edge's shift.", "The defect's levels aren't settled, since at a charge of +4 a run didn't finish or didn't settle.", "The study goes on without counting those runs of the defect, so none of the numbers below is settled. As the Fermi level rises through the gap, the defect's charge goes from +4 to +2, then 0. (+4/+2) lies 1.23 eV above the valence-band top and 1.69 eV below the conduction-band bottom. It takes more than one electron at once (negative U), and there the charge +3 lies 0.35 eV higher. (+2/0) lies 2.43 eV above the valence-band top and 0.48 eV below the conduction-band bottom. It takes more than one electron at once (negative U), and there the charge +1 lies 0.15 eV higher.", "At a charge of +2, it has 3 C at 1.87 Å. At a charge of +4, it has 4 C at 1.83 Å. At a charge of 0, it has 3 C at 1.79 to 1.97 Å, and one Si atom has moved 0.7 Å away from it.", "Formation energy, not settled: 7.96 eV with the Fermi level in mid-gap (2.59 eV at the valence-band top and 9.91 eV at the conduction-band bottom), under the conditions of growth that favour the defect most, with a chemical potential, counted from the element at 0 K, of 0.00 eV for Si, in equilibrium with elemental Si. Under the conditions that favour it least, it costs 0.60 eV more.", "At a charge of +3 the defect can capture a hole from the valence-band top, which frees 1.57 eV. Its luminescence isn't settled, since its levels aren't, so these numbers are only for information. The atoms then move, by 0.7 amu^½ Å in mass-weighted distance, and give 0.22 eV to phonons, so the emission peaks at 1.35 eV. Of that relaxation, 0.04 eV is the correction for the cell's size, mostly for the ions' polarisation beyond it. The motion and its forces are only those within the cell. By the forces that set off that motion, the phonons' mean energy is 92 meV, and so the Huang–Rhys factor is 2.4. That makes the band 0.34 eV wide at half its height in the cold, and 0.35 eV at 300 K. The two states' parabolas cross 2.1 eV up, which is the classical barrier to capture without light. Any error in HSE06's gap passes into these energies. This capture is at the level (+4/+3), 1.57 eV above the valence-band top and 1.34 eV below the conduction-band bottom. That isn't among the levels above, since the state at a charge of +3 misses being stable by 0.35 eV where it comes nearest. In that state, with one unpaired electron and 35% of the atoms' spin on three Si and one C, it has 4 C at 1.83 Å.", "At a charge of +4 at least one starting structure didn't settle, or rearranged the whole cell, and is left out. No run was made at a negative charge, since the search stops where PBEsol shows no level of the defect's own for more electrons, so such a state isn't ruled out."]}, "run_times": {"this_property": ["Our DFT code, r²SCAN single point (18 atoms, 64 k-points): 4 s on 4 vCPUs (Intel Xeon 6975P-C).", "Our DFT code, HSE06 single point with band energies (18 atoms, 64 k-points, bands at 2 k-points): 58 s on 16 vCPUs (Intel Xeon).", "Our DFT code, r²SCAN single point with band energies (18 atoms, 100 k-points, bands at 4 k-points): 8 s on 4 vCPUs (AMD EPYC).", "Our DFT code, r²SCAN DFPT Γ-point phonons, permittivity and Born charges with their ground state (18 atoms, 64 k-points, further k-points of its own for the field's response): 91 s on 4 vCPUs (Intel Xeon 6975P-C).", "pydefect, finite-size charge corrections, 21 runs: 2 to 5 s each on 4 vCPUs, summing to 61 s.", "Its runs, timed or not, include those on the perfect crystal, and any on an element, but not those behind its hull of competing phases."]}}